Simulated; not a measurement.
{"formula": "La3YSb2", "space_group": "Ibam", "property": "Mössbauer parameters", "of": {"nucleus": "121Sb"}, "method": {"name": "r²SCAN+rVV10", "program": "dft", "known_error": "In our tests its isomer shifts missed 16 measured ones by 0.5 mm/s on average, and its quadrupole couplings missed 83 measured ones of various elements, three of them Sb's, by 10% in the median."}, "notes": ["The parameters are for atoms at rest. Velocities are for the γ ray of 37.13 keV. The coupling is eQVzz, for the ground level's tabulated quadrupole moment Q of −543 mb (Stone, IAEA, INDC(NDS)-0833, 2021).", "The hyperfine field rests on the calculated magnetic order, leaves out its orbital and dipolar parts, and isn't given as a value. At Sb in Pd₂MnSb it was 15% too large (Phys. Rev. C 13, OSTI 7362589).", "The isomer shift is against InSb, from the density at the nucleus by a straight line that is fitted to the measured shifts of 16 sites. In our tests that line put InSb itself at +0.47 mm/s, and not at zero. How well it ranks similar crystals hasn't been tested.", "Spin–orbit coupling is left out, which can move the gradients at and beside Sb. In our tests it moved some heavy elements' by next to nothing, and Bi's in Bi₂Se₃ by over half.", "The gradients are those of the magnetic state, whose order, uneven filling of the orbitals or slight distortion can give a site a gradient or an asymmetry that the structure's symmetry forbids."], "caution": "The crystal's structure or ground state is in some doubt; see the notes after the results.", "values": {"sites": {"Sb": {"isomer_shift_mm_per_s": 1.49, "quadrupole_coupling_mm_per_s": -1.65, "Vzz_1e21_V_per_m2": 3.77, "asymmetry": 0.13, "Vzz_axis": "at 29° to its shortest bond (to Y)", "contact_hyperfine_field_T": null}}}, "structure": {"cell": {"a": 6.55, "b": 18.087, "c": 6.486}, "sites": [["La", "4a", 0, 0, 0.25], ["La", "8j", 0.2483, 0.1798, 0], ["Y", "4b", 0.5, 0, 0.25], ["Sb", "8j", 0.241, 0.3668, 0]], "relaxed_in": "r²SCAN+rVV10", "starting_structure": "a calculated one from the Alexandria database"}, "ground_state": {"method": "r²SCAN+rVV10", "program": "dft", "energy_above_hull_meV_per_atom": 30, "magnetic_order": "ferromagnetic", "kind_of_order_is_decided_in_this_method": false}, "notes_on_the_results": {"notes": ["At Sb the calculation gives a contact hyperfine field of −3.5 T, counted as positive along the crystal's net spin moment.", "By Löwdin's projections, Sb's valence shell holds 1.51 s and 3.81 p electrons, of which the p orbital along the axis of Vzz holds 1.27 electrons, and the two across it 1.27 each on average. These counts move charge from anions to cations, so they compare only between sites with like neighbours, and to about 0.03 electron. In our tests an imbalance of under 0.2 electron followed the gradient poorly. In a few test crystals an s electron was worth about −19 mm/s of shift, and a p electron +1.", "The remaining notes are on the crystal's structure and ground state.", "The magnetic order is undecided, since the lowest states are too close to rank with confidence. DFT often gives a metal weak moments that the real one lacks, so this one's may not be real."]}, "run_times": {"this_property": ["r²SCAN+rVV10 single point with electric field gradients, 2 runs (12 atoms, spin-polarised): 87 s (240 k-points) and 2.7 min (480 k-points) on 16 vCPUs (Intel Xeon).", "r²SCAN+rVV10 single point (12 atoms, 240 k-points, spin-polarised): 98 s on 16 vCPUs (Intel Xeon).", "Together these used 92 vCPU-minutes."]}}